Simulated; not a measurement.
{"formula": "V5W3O20", "space_group": "P1", "property": "effective masses", "method": {"name": "r²SCAN+U without spin–orbit coupling or phonons, as the bare bands' conductivity masses, averaged over each edge's carriers at 300 K", "program": "The DFT code and BoltzTraP2 26.3.1"}, "notes": ["A carrier's mass is the harmonic mean over directions.", "The distance to the next band is the least at one k-point, among the states within 0.1 eV of the edge.", "A density-of-states mass is that of one band with both spins which would hold as many carriers.", "The moments are held in their order, which a real crystal may have lost at 300 K. Another order, even of nearly the same energy, can halve or double a heavy mass.", "Values are capped at 50 mₑ. A heavier mass is only rough, and the interpolation's noise can make it far too light.", "These masses can depend strongly on the U, and with the same U two codes differed by a quarter in one of our tests. Real carriers in such a crystal may hop as small polarons, which are left out.", "Coordinates of k are in the reciprocal axes of the conventional cell.", "The remaining notes are on the crystal's structure and ground state.", "r²SCAN+U can choose the wrong magnetic order, or give one to a crystal that really has none.", "A U can give moments to a compound with one d electron that really has none, as it does the metal SrVO₃, and VO₂, whose ions really pair."], "caution": "Some of these results are doubtful; see the notes after them.", "values": {"electron_mass_mₑ": 23, "electron_masses_by_direction_mₑ": {"at 8° from b": 14, "at 9° from a": 26, "at 6° from the normal to the ab plane": "over 50"}, "electron_density_of_states_mass_mₑ": 6.3, "effective_density_of_conduction_states_at_300_K_per_cm3": 4e+20, "conduction_bottom_at": "Γ", "distance_to_the_next_conduction_band_of_its_spin_eV": 0.64, "distance_to_the_conduction_bottom_of_the_other_spin_eV": 0.05, "hole_mass_mₑ": 4.3, "hole_masses_by_direction_mₑ": {"at 2° from b": 2.1, "at 3° from a": 6.8, "at 3° from the normal to the ab plane": 12}, "hole_density_of_states_mass_mₑ": 2.5, "effective_density_of_valence_states_at_300_K_per_cm3": 9.6e+19, "valence_top_at": "zone-boundary point k = (0.5, 0, 0)", "distance_to_the_next_valence_band_of_its_spin_eV": 0.01, "distance_to_the_valence_top_of_the_other_spin_eV": 1.2}, "structure": {"cell": {"a": 3.942, "b": 7.429, "c": 12.673, "alpha": 73.14, "beta": 89.31, "gamma": 89.91}, "sites": [["V", "1a", 0, 0, 0], ["V", "1a", 0.0118, 0.5112, 0.9829], ["V", "1a", 0.0206, 0.0081, 0.4862], ["V", "1a", 0.8245, 0.3417, 0.8028], ["V", "1a", 0.8318, 0.8564, 0.2914], ["W", "1a", 0.8414, 0.8564, 0.7863], ["W", "1a", 0.8494, 0.3599, 0.2839], ["W", "1a", 0.9937, 0.5047, 0.5007], ["O", "1a", 0.3986, 0.8546, 0.7892], ["O", "1a", 0.4048, 0.3576, 0.2916], ["O", "1a", 0.4067, 0.0088, 0.9874], ["O", "1a", 0.4238, 0.3529, 0.7936], ["O", "1a", 0.4251, 0.857, 0.29], ["O", "1a", 0.4179, 0.507, 0.9887], ["O", "1a", 0.4264, 0.0067, 0.4909], ["O", "1a", 0.438, 0.5054, 0.4963], ["O", "1a", 0.9097, 0.0988, 0.8083], ["O", "1a", 0.9094, 0.2671, 0.9533], ["O", "1a", 0.915, 0.5886, 0.8207], ["O", "1a", 0.9122, 0.4328, 0.1404], ["O", "1a", 0.9168, 0.7842, 0.9524], ["O", "1a", 0.9157, 0.9225, 0.6413], ["O", "1a", 0.9227, 0.7666, 0.4573], ["O", "1a", 0.9228, 0.2787, 0.4628], ["O", "1a", 0.9239, 0.5837, 0.3253], ["O", "1a", 0.9273, 0.4377, 0.6468], ["O", "1a", 0.9268, 0.9329, 0.1365], ["O", "1a", 0.926, 0.0974, 0.3239]], "relaxed_in": "r²SCAN+U (U = 1 eV on V and 3 eV on W)", "starting_structure": "a calculated one from the Alexandria database"}, "ground_state": {"method": "r²SCAN+U", "program": "dft", "energy_above_hull_meV_per_atom": 26, "magnetic_order": "ferromagnetic", "kind_of_order_is_decided_in_this_method": false}, "notes_on_the_results": {"notes": ["Electrons, whose edge lies at Γ: 13.6 mₑ at 8° from b, 25.9 at 9° from a and 51 at 6° from the normal to the ab plane, with a harmonic mean of 22.8. Their density-of-states mass, that of one band with both spins which would hold as many carriers as all their valleys do, is 6.29 mₑ. At the edge's own wavevector, the next band of its spin lies 0.77 eV higher. Among the states within 0.1 eV of the edge, that vertical distance falls to about 0.64 eV. The other spin's edge lies about 0.05 eV higher.", "The gap of these bands, 0.65 eV, is well under HSE06's, 1.76, but HSE06 can overstate the gaps of such compounds, so either may be the nearer.", "The remaining notes are on the crystal's structure and ground state.", "The magnetic order is undecided, since the lowest states are too close to rank with confidence.", "The gap depends on the order: in r²SCAN+U and on the same k-points, another state, with opposed spins and no net moment, has a gap that is 0.13 eV wider."], "on_the_method": {"known_error": "We have no test on magnets or on bands as narrow as its electrons' and holes', whose masses depend strongly on the functional and the U, and whose real carriers often hop as small polarons."}}, "run_times": {"this_property": ["r²SCAN+U single point with band energies, 4 runs (28 atoms, 144 k-points, spin-polarised): from 98 s (bands at 82 k-points) to 3.8 min (bands at 320 k-points) on 16 vCPUs (AMD EPYC), summing to 12 min.", "BoltzTraP2, band interpolation and Boltzmann transport (28 atoms, 5 bands, 298 irreducible k-points): 4 s on 4 vCPUs (AMD EPYC).", "Together these used 3.3 vCPU-hours."]}}